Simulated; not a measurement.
{"formula": "BaCu2Al3", "space_group": "P6/mmm", "property": "plasma frequency and Fermi velocity", "method": {"name": "r²SCAN", "program": "The DFT code and BoltzTraP2 26.3.1", "known_error": "In our tests on 28 metals, its plasma frequencies missed the measured ones by 13% in the median and were mostly too high, most of all in the magnets Fe and FeSn, at 1.7 and 2.6 times the measured."}, "notes": ["BoltzTraP2 interpolated the bands from 360 irreducible k-points. The sums over the Fermi surface are at 300 K, without spin–orbit coupling. The plasma frequency is Drude's, unscreened. All electrons are taken to have one mean free path λ, which isn't calculated. Correlations that make electrons heavier are left out."], "caution": "The crystal's structure or ground state is in some doubt; see the notes after the results.", "structure": {"cell": {"a": 5.662, "c": 4.144}, "sites": [["Ba", "1a", 0, 0, 0], ["Cu", "2c", "1/3", "2/3", 0], ["Al", "3g", 0.5, 0, 0.5]], "relaxed_in": "r²SCAN", "starting_structure": "a calculated one from the Alexandria database"}, "values": {"plasma_frequency_eV": 4.85, "rms_fermi_velocity_1e5_m_per_s": 7.18, "resistivity_times_mean_free_path_1e-16_ohm_m2": 15.9, "lowest_plasma_frequency_eV": 4.63, "highest_plasma_frequency_eV": 5.25, "resistivity_times_mean_free_path_along_best_axis_1e-16_ohm_m2": 14.3, "resistivity_times_mean_free_path_along_worst_axis_1e-16_ohm_m2": 16.8}, "ground_state": {"method": "r²SCAN", "program": "dft", "energy_above_hull_meV_per_atom": 96, "magnetic_order": "none"}, "notes_on_the_results": {"notes": ["The plasma frequency is 4.63 eV in the ab plane and 5.25 along c, with a root mean square of 4.85. On their own k-mesh, these sums have 0.33 states per eV and atom at the Fermi level.", "The resistivity times λ is 16.8 × 10⁻¹⁶ Ω m² in the ab plane and 14.3 along c, with a harmonic mean of 15.9.", "The remaining notes are on the crystal's structure and ground state.", "The crystal lies 96 meV per atom above another structure of this formula, one from OQMD in space group Cmcm."]}, "run_times": {"this_property": ["r²SCAN single point with band energies, 2 runs (6 atoms, 490 k-points): 13 s (bands at 60 k-points) and 14 s (bands at 171 k-points) on 4 vCPUs (Intel Xeon).", "r²SCAN single point with band energies, 3 runs (6 atoms, 490 k-points): from 7 s (bands at 320 k-points) to 8 s (bands at 360 k-points) on 16 vCPUs (Intel Xeon), summing to 22 s.", "BoltzTraP2, band interpolation and Boltzmann transport, 3 runs (6 atoms): from 13 s (6 bands, 60 irreducible k-points) to 18 s (6 bands, 360 irreducible k-points) on 4 vCPUs (AMD EPYC), summing to 46 s.", "Together these used 11 vCPU-minutes."]}}